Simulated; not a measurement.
{"formula": "Cu2ScGaO4", "space_group": "P-3m1", "property": "dielectric response", "method": {"name": "r²SCAN perturbation theory, at 0 K", "program": "dft", "known_error": "In our tests against measurements, in r²SCAN, electronic permittivities over 5, in transition metals' compounds, were typically 16% too high (12 crystals), and static ones under 20 in those compounds were 13% off (10, mostly measured at room temperature)."}, "notes": ["In our tests on crystals that have gaps under 1.5 eV and no Pb or Bi, the electronic permittivity was up to 40% off.", "Our six compounds of Cu had electronic permittivities 15 to 38% too high.", "The indices and the reflectance, at normal incidence, hold well below the gap and above the vibrations, and the polarisability is by Clausius and Mossotti's relation. A single permittivity is a mean over directions, and the single index and the reflectance follow from the mean electronic permittivity. The principal indices are listed lowest first, and the birefringence is their spread.", "Tensors have x along a and y in the plane of a and b, and a Born tensor is that of the atom at its site's listed position, with a row for each direction of the field. An element's sites are numbered in the structure's order.", "The listed frequencies are harmonic, at Γ and transverse, with each degenerate set given once. Stability away from Γ wasn't calculated.", "The remaining notes are on the crystal's structure and ground state.", "r²SCAN binds monovalent Cu in oxides too weakly against divalent Cu and the metal, by about 0.1 eV for each Cu atom in our test against measurement. So it makes Cu₂O unstable against CuO and Cu, though the real one is stable.", "r²SCAN puts Cu's and Ag's filled d levels too high, so such a compound's gap is typically 0.8 to 1.5 eV too narrow, and can close."], "caution": "Some of these results are doubtful; see the notes after them.", "values": {"static_permittivity": 11.2, "electronic_permittivity": 5.52, "ionic_permittivity": 5.65, "refractive_index": 2.35, "principal_refractive_indices": [2.187, 2.428, 2.428], "birefringence": 0.241, "reflectance_below_the_gap": 0.162, "electronic_polarisability_Å3_per_formula_unit": 13.6, "static_permittivity_tensor": [[13.1, 0, 0], [0, 13.1, 0], [0, 0, 7.4]], "electronic_permittivity_tensor": [[5.89, 0, 0], [0, 5.89, 0], [0, 0, 4.78]], "born_charges_e": [{"site": "Cu", "mean": 0.83, "tensor": [[0.52, 0, 0], [0, 0.52, 0], [0, 0, 1.46]]}, {"site": "Sc", "mean": 3.84, "tensor": [[4.23, 0, 0], [0, 4.23, 0], [0, 0, 3.06]]}, {"site": "Ga", "mean": 3.34, "tensor": [[3.54, 0, 0], [0, 3.54, 0], [0, 0, 2.94]]}, {"site": "O1", "mean": -2.32, "tensor": [[-2.37, 0, 0], [0, -2.37, 0], [0, 0, -2.22]]}, {"site": "O2", "mean": -2.1, "tensor": [[-2.03, 0, 0], [0, -2.03, 0], [0, 0, -2.23]]}], "infrared_active_frequencies_cm-1": [52, 135, 246, 328, 353, 384, 620, 717], "permittivity_that_each_adds": [0.02, 0.17, 0.01, 1.32, 0.2, 3.27, 0.62, 0.04], "other_optical_frequencies_cm-1": [106, 245, 362, 417, 707, 752], "highest_polar_longitudinal_frequency_cm-1": 762}, "structure": {"cell": {"a": 3.092, "c": 11.411}, "sites": [["Cu", "2d", "1/3", "2/3", 0.2538], ["Sc", "1a", 0, 0, 0], ["Ga", "1b", 0, 0, 0.5], ["O", "2d", "1/3", "2/3", 0.0937], ["O", "2d", "1/3", "2/3", 0.4154]], "relaxed_in": "r²SCAN", "starting_structure": "a calculated one from the Open Quantum Materials Database"}, "ground_state": {"method": "r²SCAN", "program": "dft", "energy_above_hull_meV_per_atom": 38, "magnetic_order": "none"}, "notes_on_the_results": {"notes": ["The k-mesh may be coarse for the vibrations. It wasn't refined further, since a small error in their forces would change the static permittivity by under 4%.", "Of the 5.65 that the ions add to the mean permittivity, 3.27 comes from the vibration at 384 cm⁻¹ (kinetic energy 64% O and 35% Sc), 1.32 from that at 328 cm⁻¹ (74% O and 23% Ga) and 0.62 from that at 620 cm⁻¹ (79% O and 17% Cu). The lowest vibration that adds 0.1 or more is at 135 cm⁻¹ (56% Cu, 19% Ga and 17% Sc), and adds 0.17. The polar vibrations' mean frequency, weighted by what each adds and taken over inverse squares, is 345 cm⁻¹. That leaves out those under 135 cm⁻¹, which together add only 0.02.", "The lowest optical vibration's kinetic energy is 35% Ga, 34% O and 31% Sc, and the highest one's 88% O and 12% Cu.", "The structure's symmetry forbids piezoelectricity."]}, "run_times": {"this_property": ["r²SCAN DFPT Γ-point phonons, permittivity and Born charges with their ground state (8 atoms, 225 k-points, further k-points of its own for the field's response): 17 s on 16 vCPUs (AMD EPYC)."]}}